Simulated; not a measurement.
{"formula": "KIO4", "space_group": "I4_1/a", "property": "band gap", "method": {"name": "HSE06, without phonons or spin–orbit coupling, but for the values that name the coupling", "program": "dft"}, "notes": ["HSE06's band edges were sought on its k-mesh, at points where the ground state's bands lie at or near their edges, and where its own levels pointed to a narrower gap. So a place that symmetry doesn't fix is usually taken from those bands, and is only rough.", "The change that spin–orbit coupling makes to the gap is from HSE06 made self-consistent with it.", "Coordinates of k are in the reciprocal axes of the conventional cell."], "values": {"band_gap_eV": 4.44, "gap_type": "indirect, but nearly direct", "valence_top_at": "near k = (0.14, 0.19, 0.07)", "conduction_bottom_at": "Γ", "least_direct_gap_eV": 4.45, "least_direct_gap_at": "Γ", "band_gap_with_spin_orbit_eV": 4.45, "gap_type_with_spin_orbit": "direct, or nearly so", "least_direct_gap_with_spin_orbit_eV": 4.45}, "structure": {"origin_choice": 2, "cell": {"a": 5.746, "c": 12.481}, "sites": [["K", "4a", 0, 0.25, 0.125], ["I", "4b", 0, 0.25, 0.625], ["O", "16f", 0.1334, 0.0314, 0.7046]], "relaxed_in": "r²SCAN", "starting_structure": "a calculated one from the Materials Project"}, "ground_state": {"method": "r²SCAN", "program": "dft", "energy_above_hull_meV_per_atom": 78, "band_gap_eV": 3.14, "band_gap_with_spin_orbit_eV": 3.14, "magnetic_order": "none"}, "notes_on_the_results": {"notes": ["At their nearest, the two edges' k-points lie 0.26 Å⁻¹ apart."], "on_the_method": {"known_error": "In our tests on crystals other than halides to which it gave 4 to 6 eV, HSE06 missed 14 measured band gaps by 0.4 eV on average, nearly always too narrow, and 28 edges of absorption by as much, either way."}}, "run_times": {"this_property": ["HSE06 single point with band energies, 2 runs (12 atoms): 12 s (16 k-points, bands at 1 k-point) and 19 s (32 k-points, bands at 3 k-points) on 16 vCPUs (AMD EPYC).", "HSE06+SOC single point with band energies (12 atoms, 16 k-points, bands at 1 k-point): 51 s on 16 vCPUs (AMD EPYC).", "Together these used 22 vCPU-minutes."]}}